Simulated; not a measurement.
{"formula": "Cs2CrCl4", "space_group": "I4/mmm", "property": "magnetic moments under pressure", "method": {"name": "r²SCAN+U+rVV10 (U = 1 eV on Cr), from cells of slightly less and more volume with the shape and atoms relaxed, at 0 K", "program": "dft", "known_error": "In our tests of r²SCAN on three strongly magnetic metals, the net moment's fall with pressure was within 12% of the measured one in two of them, but three times too small in YFe₂, and in 29 crystals whose d ln m/d ln V was 1 or more, another meta-GGA found no magnetic order in half, and typically differed by a factor of two in the rest."}, "notes": ["The remaining notes are on the crystal's structure and ground state.", "A real form can lie above another if it is made at high pressure or temperature. DFT can also misrank two forms, as r²SCAN puts rutile above anatase, and hcp Co above bcc.", "r²SCAN+U+rVV10 can choose the wrong magnetic order, or give one to a crystal that really has none."], "caution": "The crystal's structure or ground state is in some doubt; see the notes after the results.", "values": {"log_moment_slope_with_log_volume": -0.04, "hydrostatic_bulk_modulus_GPa": 22.3}, "structure": {"cell": {"a": 5.114, "c": 16.462}, "sites": [["Cs", "4e", 0, 0, 0.3576], ["Cr", "2a", 0, 0, 0], ["Cl", "4c", 0, 0.5, 0], ["Cl", "4e", 0, 0, 0.1474]], "relaxed_in": "r²SCAN+U+rVV10 (U = 1 eV on Cr)", "starting_structure": "a calculated one from the Materials Project"}, "ground_state": {"method": "r²SCAN+U+rVV10", "program": "dft", "energy_above_hull_meV_per_atom": 15, "magnetic_order": "ferromagnetic", "kind_of_order_is_decided_in_this_method": false}, "notes_on_the_results": {"notes": ["With 2% less and more volume (steps of 0.02 in ln V), and the shape and atoms relaxed, in the same magnetic order, the pressure changes by +0.46 and −0.43 GPa, which is a bulk modulus of 22.3 GPa. Each 1% of volume changes a by 0.37% and c by 0.27%.", "The integral of the spin density's size, which is 0.61 μB per atom, changes by +0.12% when squeezed and by −0.05% when stretched, so d ln m/d ln V is −0.04. The net moment doesn't change.", "The remaining notes are on the crystal's structure and ground state.", "The crystal lies 15 meV per atom above another structure of this formula, one built by analogy with a form of Rb₂CrCl₄, in space group Cmce.", "The magnetic order is undecided, since the lowest states are too close to rank with confidence.", "The Cr ions lie on a symmetry axis and, by a rough count from the net moment, may have their d level partly filled, and no run started from a Jahn–Teller distortion that alternates from ion to ion. So r²SCAN+U+rVV10 could have missed a gap that needs such a distortion, or an order of the orbitals or charges.", "The crystal comes out as a metal with its U, which suits insulators: a U favours moments, and an order of charges or orbitals that would open a gap can be missed."]}, "run_times": {"this_property": ["r²SCAN+U+rVV10 relaxation in a fixed cell, 7 runs (7 atoms, 392 k-points, spin-polarised): from 12 s (1 step) to 25 s (4 steps) on 16 vCPUs (AMD EPYC), summing to 2.0 min."]}}